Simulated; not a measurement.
{"formula": "YbSe", "space_group": "Fm-3m", "property": "the elastic constants, and the bulk, shear and Young's moduli, in HSE06", "method": {"name": "small strains in HSE06, starting from the crystal as relaxed in HSE06", "program": "dft", "run_in": "HSE06", "as_run": ["The DFT code strained the relaxed crystal in HSE06. Its stresses aren't corrected for its coarse k-mesh, since r²SCAN may not hold this insulator's state."], "in_general": "The crystal is relaxed in HSE06, with D3 dispersion if its ground state is in HSE06+D3 or has layers, chains or molecules, and strained slightly along each independent direction, in its magnetic order. Each cell's atoms are relaxed on a coarse k-mesh, and r²SCAN's change of stress on a fine one corrects for that, except in magnetic, correlated or nearly gapless insulators. The moduli are Hill's means at 0 K. The DFT code relaxes the crystal and each strained cell's atoms, and gives the stresses. Our own scripts combine them and fit the constants."}, "notes": ["The DFT code strained the relaxed crystal in HSE06. Its stresses aren't corrected for its coarse k-mesh, since r²SCAN may not hold this insulator's state."], "values": {"bulk_modulus_in_HSE06_in_GPa": 49, "shear_modulus_in_HSE06_in_GPa": 36, "Young's_modulus_in_HSE06_in_GPa": 88}, "structure": {"cell": {"a": 5.962}, "sites": [["Yb", "4a", 0, 0, 0], ["Se", "4b", 0.5, 0.5, 0.5]], "relaxed_in": "HSE06", "starting_structure": "a measured one from the Crystallography Open Database"}, "notes_on_the_results": {"notes": ["Elastic constants in GPa (atoms relaxed under strains of about 1%): C₁₁ = 119, C₁₂ = 14.3, C₄₄ = 28.6.", "A polycrystal, by Hill's mean: bulk modulus 49.2 GPa, shear modulus 36.5 GPa, Young's modulus 87.8 GPa, Poisson's ratio 0.20."]}, "run_times": {"this_calculation": ["HSE06 relaxation in a fixed cell for the elastic constants, 3 runs (2 atoms, 1,024 k-points, 1 step): 31 to 98 s each on 16 vCPUs, summing to 3.0 min."]}}